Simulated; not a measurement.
{"material": "amorphous Al₂Zr₂O₇ on 3C-SiC", "family": "amorphous insulators on silicon, germanium and other cubic channels", "design": {"channel": "3C-SiC", "host": "Al", "guest": "Zr", "share": 0.5, "nitrogen": 0}, "what": "band alignment of amorphous Al₂Zr₂O₇ and 3C-SiC(001), as the mean of 10 stacks", "method": "A stack is periodic, with two abrupt interfaces on 3C-SiC(001), and has no native oxide, interlayer, hydrogen or fixed charge. Both of the channel's faces end in Si. The insulator has just enough extra anions to take the electrons of the faces' cut bonds. The insulator was melted and quenched between the faces by the learned potential PET-MAD, with every mass set to 25 u, under restraints that keep the channel whole, its back bonds free of anions, the anions apart and the film unpolarised. Then r²SCAN relaxed it for up to about eight steps at one k-point, with the channel's inner planes held, and lined up the two sides by the potentials at their atoms. The insulator's edges are medians over 6 cells of the glass alone, which PET-MAD quenched and r²SCAN relaxed. They are from PBE0 with 1/ε∞ of exact exchange, in one snapshot of PET-MAD's zero-point and 300 K vibrations. The channel's edges are HSE06's at r²SCAN's lattice, with the valence edge raised as spin–orbit coupling raises r²SCAN's. The code is our DFT code, but for the channel's lattice and spin–orbit shift and the glass's ε∞, which are VASP's. The optical permittivity is from r²SCAN in VASP.", "check_against_measurements": {"summary": "This method failed its check, against internal photoemission from one group on 12 channels and photoemission from seven groups on silicon. Between channels, a change in the insulator's conduction edge over the channel's valence edge was 0.68 eV off (root mean square), where 0.5 was allowed and predicting no change gives 0.70. A change of insulator was 0.69 eV off for electrons, against 0.64, and 0.87 for holes, against 0.92. Without silica, both were about twice as far off as predicting no change. Against internal photoemission, the conduction edges of insulators other than silica lay 0.5 eV too low on silicon, on average, and 0.5 eV too high on germanium. Barriers for holes were 0.7 eV too high on average, and Al₂O₃'s and HfO₂'s on silicon 0.9 to 2.3 eV too high. Nine of the alloy channels weren't compared, SiGe among them. The channel's gap, which the barrier for electrons subtracts, is unchecked, as are the density, the permittivity and the bonds.", "properties": {}}, "caveats": ["The potential feels no long-range field, and it sets where the ions near the interface end up, and so the interface's dipole. Melting eight pairs again in r²SCAN moved their mean barriers by up to 0.7 eV, and the standard errors leave that out.", "A stack has a gap if r²SCAN gives it over 0.3 eV at its one k-point. The others are averaged in, and the mean is unsound if they are the majority.", "By our own rule, a cell is partly crystallised if its cations' strongest Bragg peak is over half a perfect crystal's. Glassy ones have 0.15 to 0.4 of it, and some lie between.", "The hybrid's gaps of these glasses can miss those of real films by about 2 eV either way. Silica's is 9.9 eV against a measured 8.9 (Afanas'ev and Stesmans, 2000)."], "percent_of_stacks_with_a_gap": 100.0, "channel_gap_ev": 2.221, "values": {"electron_barrier_ev": 2.325, "hole_barrier_ev": 1.788, "insulator_gap_ev": 6.334, "density_g_cm3": 4.207, "optical_permittivity": 3.596}, "standard_errors_of_sampling": {"electron_barrier_ev": 0.19, "hole_barrier_ev": 0.177, "insulator_gap_ev": 0.062, "density_g_cm3": 0.048, "optical_permittivity": 0.042}, "standard_deviation_between_stacks_ev": 0.545, "with_the_glass_edges_from": {"r2scan": {"electron_barrier_ev": 1.593, "hole_barrier_ev": 0.576}, "hse06": {"electron_barrier_ev": 1.935, "hole_barrier_ev": 1.344}, "dielectric_dependent_pbe0_at_rest": {"electron_barrier_ev": 2.416, "hole_barrier_ev": 1.935}}, "partly_crystallised_but_counted_with_the_rest": {"stacks": "0 of 10", "cells_of_the_glass": "0 of 6"}, "definitions": "The barrier for holes is the channel's valence edge less the insulator's, and that for electrons is the insulator's conduction edge less the channel's. By our own rule, the glass's valence edge passes over one filled level for every 20 anions, which in oxides usually puts it 0.2 to 0.7 eV under the highest, and with nitrogen can put it further. Its conduction edge passes over up to as many empty levels that are spread over fewer than ten atoms.", "run_times": ["r²SCAN and HSE06 on the channel's crystal in our DFT code (8 atoms): 9 s on 16 vCPUs (AMD EPYC).", "melt, quench and vibrations of the glass with PET-MAD, 6 runs (110 atoms): 1,083 to 4,447 s each on 4 vCPUs (AMD EPYC, Intel Xeon).", "r²SCAN relaxation of the glass in our DFT code, 6 runs (110 atoms): 102 to 348 s each on 16 vCPUs (AMD EPYC, Intel Xeon).", "levels of the glass in our DFT code, once with HSE06 and twice with dielectric-dependent PBE0, 6 runs (110 atoms): 188 to 1,112 s each on 16 vCPUs (AMD EPYC, Intel Xeon).", "melt and quench of the insulator on the channel with PET-MAD, 10 runs (238 atoms): 722 to 1,669 s each on 16 vCPUs (AMD EPYC, Intel Xeon).", "r²SCAN relaxation of the stack in our DFT code, 10 runs (238 atoms): 78 to 240 s each on 16 vCPUs (AMD EPYC, Intel Xeon)."]}